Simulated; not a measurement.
{"formula": "Eu2AmTaO6", "space_group": "P2_1/c", "property": "orbital make-up of the electronic states", "method": {"name": "r²SCAN, with Löwdin's projections of the states", "program": "our DFT code", "known_error": "In our tests on 61 crystals, our DFT code and VASP agreed within 0.05 eV on a centre and 1 point on a share nine times in ten, but another choice of orbitals often changes a share by 10 to 60% of itself, and typically moves a centre by 0.1 eV, or by 0.3 for an early metal's d and 0.7 for a metal's p."}, "notes": ["Our DFT code projects the states on free atoms' orbitals, made orthogonal by Löwdin's method, and our own script averages over energy, so counts and shares are approximate.", "A shell's centre is the mean energy of the middle 80% of its filled states, over all its element's atoms, and its marks are the means around their 10% and 90% points. Its count includes its share of the bonds, so a formally empty shell has one too.", "What a shell has below the lowest energy that is counted, as in the 2s bands of N, O and F, is left out, so its count can be short.", "Energies are from the valence-band top, and states are counted down to −12 eV. A shell may have gaps between its marks, so its centre is a mean and needn't be a level. Weight in a distant band can pull a mark far out, and the centre too.", "In reality the 5f states of Am are much changed by spin–orbit coupling and by correlation, which are left out, so their figures are only a rough guide.", "The shares of the highest filled and the lowest empty state are means over any states that are degenerate with them. Those within 0.3 eV can differ, since a flatter band nearby can outweigh that state.", "The rest of the states lies in shells that aren't named, such as most elements' outer s, or in no orbital, as between the atoms. Most metals' empty p shells aren't projected on, so their neighbours' counts and shares take in part of that weight.", "The d shells of Eu and Am are wide enough to take in part of the neighbours' states, so their weight in the filled states can be too high.", "These states are calculated without spin–orbit coupling, which would split Eu 4f and Ta 5d, and could mix or swap the make-up of the band edges.", "The remaining notes are on the crystal's structure and ground state.", "Nearly all the compounds of Am from which the hull is built are copies of like elements' compounds, so a missing competing phase is likelier than usual.", "r²SCAN can make the volume of a compound of divalent Eu 5% too small.", "A partly filled 5f shell has several states in r²SCAN, and a calculation can end in one that is up to 0.1 eV per atom above the lowest, with another gap and another ranking of the magnetic orders. In our tests against measurement, r²SCAN bound trivalent americium too weakly, by about 0.8 eV for each Am atom, and tetravalent by 0.4. So it can make americium divalent where it really isn't.", "The ground state's moments on americium are the spins alone, without the orbital moments that spin–orbit coupling brings. In trivalent americium, the usual kind, the orbital moment cancels the spin, so americium may really have no moment.", "With spin–orbit coupling a gap in r²SCAN is usually too narrow, so it needn't be nearer the real one than the gap without.", "r²SCAN can choose the wrong magnetic order, or give one to a crystal that really has none."], "structure": {"cell": {"a": 5.796, "b": 5.989, "c": 10.115, "beta": 124.53}, "sites": [["Eu", "4e", 0.2656, 0.0542, 0.748], ["Am", "2a", 0, 0, 0], ["Ta", "2d", 0.5, 0, 0.5], ["O", "4e", 0.1615, 0.0446, 0.2754], ["O", "4e", 0.2796, 0.6828, 0.0567], ["O", "4e", 0.3936, 0.2238, 0.0666]], "relaxed_in": "r²SCAN", "starting_structure": "a guess, made by putting other elements into another crystal's structure, with its cell estimated from like compounds, by learned potentials and a fit to DFT's volumes"}, "values": {"filled_shells": {"Eu 5d": {"electrons_per_atom": 0.9, "centre_eV": -5.27, "lower_mark_eV": -6.8, "upper_mark_eV": -3.0}, "Eu 4f": {"electrons_per_atom": 6.8, "centre_eV": -0.29, "lower_mark_eV": -0.5, "upper_mark_eV": -0.1}, "Am 6d": {"electrons_per_atom": 1.1, "centre_eV": -5.5, "lower_mark_eV": -6.9, "upper_mark_eV": -3.6}, "Am 5f": {"electrons_per_atom": 6.5, "centre_eV": -0.77, "lower_mark_eV": -2.3, "upper_mark_eV": -0.3}, "Ta 5d": {"electrons_per_atom": 2.3, "centre_eV": -6.46, "lower_mark_eV": -7.0, "upper_mark_eV": -4.7}, "O 2p": {"electrons_per_atom": 4.8, "centre_eV": -5.03, "lower_mark_eV": -6.7, "upper_mark_eV": -3.8}}, "shares_within_0.3_eV_of_the_valence_band_top_percent": {"Eu 4f": 89, "Am 5f": 8, "O 2p": 2, "Eu 5d": 1}, "shares_within_0.3_eV_of_the_conduction_band_bottom_percent": {"Am 5f": 53, "Eu 4f": 37, "O 2p": 6, "Ta 5d": 1, "Eu 5d": 1, "the rest": 1}, "shares_of_the_highest_filled_state_percent": {"Eu 4f": 48, "Am 5f": 40, "O 2p": 8, "Eu 5d": 2, "the rest": 1}, "shares_of_the_lowest_empty_state_percent": {"Eu 4f": 53, "Am 5f": 40, "O 2p": 3, "Ta 5d": 2, "the rest": 1}, "other_spins_edge_below_the_valence_band_top_eV": 3.43, "other_spins_edge_above_the_conduction_band_bottom_eV": 1.2, "top_and_bottom_have_opposite_spins": false}, "ground_state": {"method": "r²SCAN", "program": "our DFT code", "energy_above_hull_meV_per_atom": 7, "magnetic_order": "ferromagnetic"}, "notes_on_the_results": {"notes": ["The remaining notes are on the crystal's structure and ground state.", "r²SCAN puts europium's filled 4f states too high, so the real gap may be much wider than r²SCAN's. r²SCAN puts the filled 5f levels of americium too high and the empty ones too low, so the real gap may be much wider than r²SCAN's, as it was by 1.5 to 2 eV in our tests of three dioxides."]}, "run_times": {"this_property": ["Our DFT code, r²SCAN single point with density of states (20 atoms, 100 k-points, 700-point k-mesh for the density of states, spin-polarised): 4.1 min on 16 vCPUs (Intel Xeon)."]}}